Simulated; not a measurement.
{"material": "amorphous Nb₅₈Zr₄₂ oxide", "family": "optical oxide films and glasses", "design": {"base": "Nb", "second": "Zr", "second_percent": 42, "third": null, "third_percent": 0, "fourth": null, "fourth_percent": 0}, "nominal_atomic_percent": {"Nb": 17.63, "O": 69.6, "Zr": 12.77}, "method": "One cell of this glass, which learned potentials quenched from the melt and DFT then relaxed. One cell's values scatter about the glass's. Springs kept the hot anions from pairing. So fast a quench leaves more disorder than a real glass has, and the composition may really crystallise or unmix. VASP then calculated the cells in r²SCAN+rVV10 at one k-point, without spin. A cell counts as relaxed if no force is over 0.15 eV/Å. A learned potential proposes how the ions follow a strain or a field, and directions in which it slides are pinned. That can leave one cell's modulus a fifth too high. The moduli are Voigt's averages, an upper bound. Neighbours are counted within 1.32 times the cation's usual distance to its three nearest anions, and their means are over the cations. The mean bond length averages each kind of bond's median. The formation energy is from the elements' crystals and molecules, whose runs had their own cutoff and k-meshes, with no correction. The electrons' responses are plain r²SCAN's. The spectrum is of independent electrons on a finer mesh, with the empty bands raised by HSE06's shift. Tauc's line is fitted where α is 30,000 to 200,000 per cm, and no gap is given where it ends well below the cells' lowest transitions. The index is at 633 nm, from ε∞ in a finite field, with that spectrum's dispersion.", "check_against_measurements": {"summary": "Against measurements on dense films and bulk glasses of oxides and oxynitrides, this method's mean error, and its root-mean-square error in a change, were: density 1% low and 5% (45 cases); Young's modulus 18% low and 21% (29 cases); index 1% high and 3% (34 cases); dielectric constant κ 3% low and 37% (76 cases); Tauc gap 13% low and 23% (31 cases, and 1 with no value). Over amorphous materials of all sorts, they were 1% high and 2% for 50 bond lengths, and 1% high and 13% for 53 coordination numbers. No formation energy or thermal conductivity was compared.", "properties": {"density": {"bar": "met", "least_change_taken_as_resolved": "12%"}, "Young's modulus": {"bar": "missed, with an error in a change of 21% (23% among films), against a bar of 11% and 64% for predicting no change", "least_change_taken_as_resolved": "26%"}, "refractive index": {"bar": "missed, with an error in a change of 4.1% among films, against a bar of 3.5% and 19% for predicting no change", "least_change_taken_as_resolved": "7%"}, "dielectric constant κ": {"bar": "missed, with an error in a change of 37% (45% among films), against a bar of 15% and 90% for predicting no change", "least_change_taken_as_resolved": "57%"}, "Tauc gap": {"bar": "missed, with an error in a change of 23%, against a bar of 9% and 39% for predicting no change", "least_change_taken_as_resolved": "26%"}, "mean bond length": {"bar": "missed, with an error in a change of 2.7% among films, against a bar of 2% and 22% for predicting no change", "least_change_taken_as_resolved": "4%"}, "mean coordination number": {"bar": "missed, with an error in a change of 13% (15% among films), against a bar of 10% and 69% for predicting no change", "least_change_taken_as_resolved": "17%"}}}, "known_limit": "In the comparison with measurements, five of nine films with much La or Zr had a calculated κ of 1.6 to 1.8 times the measured one, though two of LaLuO₃ had a third too little. So a rise in κ that comes from adding either may not be real.", "atoms_in_the_cell": {"Nb": 18, "O": 71, "Zr": 13}, "density_g_per_cm3": 4.593, "youngs_modulus_gpa": 77.377, "mean_coordination": 6.0, "mean_bond_length_angstrom": 2.029, "formation_energy_ev_per_atom": -3.15, "static_dielectric_constant": 19.87, "refractive_index": 2.127, "tauc_gap_ev": 4.42, "bulk_modulus_gpa": 63.241, "shear_modulus_gpa": 29.85, "electronic_dielectric_constant": 4.32, "hse06_gap_between_levels_at_gamma_ev": 4.071, "failures": [], "structure_from_the_learned_potential": {"cubic_cell_side_angstrom": 11.334, "positions_angstrom": {"Nb": [[1.006, 8.126, 8.206], [4.582, 4.877, 2.708], [6.228, 5.503, 8.248], [1.686, 7.714, 4.561], [7.211, 6.088, 0.254], [3.644, 10.502, 3.12], [6.608, 3.088, 0.025], [8.962, 10.976, 9.441], [3.179, 6.244, 7.248], [4.124, 9.919, 7.052], [9.601, 4.539, 2.095], [7.376, 9.775, 2.817], [10.669, 10.892, 0.617], [8.477, 7.012, 3.933], [5.141, 1.154, 9.005], [7.466, 0.782, 6.345], [1.315, 0.191, 8.632], [2.638, 2.813, 10.854]], "O": [[5.171, 6.603, 2.934], [0.129, 9.099, 1.096], [0.548, 9.196, 4.757], [5.657, 3.339, 3.149], [7.371, 7.011, 7.959], [7.302, 10.027, 9.677], [3.112, 2.372, 4.936], [1.169, 7.074, 6.518], [1.908, 0.031, 3.326], [10.922, 7.446, 9.159], [10.642, 5.971, 0.946], [0.414, 1.807, 4.242], [10.377, 11.196, 5.218], [1.467, 7.25, 0.11], [5.512, 10.572, 3.508], [3.332, 11.14, 8.332], [8.253, 4.045, 0.539], [9.33, 0.662, 11.008], [3.643, 8.472, 10.678], [1.048, 11.246, 0.037], [2.995, 4.515, 6.859], [4.48, 2.69, 10.682], [2.18, 6.669, 8.905], [4.693, 4.931, 4.722], [3.59, 10.06, 1.33], [7.893, 10.335, 5.965], [7.254, 6.121, 4.977], [10.368, 0.21, 2.288], [7.947, 6.116, 2.035], [10.825, 0.101, 8.928], [3.397, 5.976, 1.277], [6.793, 8.297, 3.889], [2.924, 8.733, 3.534], [4.034, 1.149, 2.795], [9.74, 5.572, 3.665], [0.47, 9.704, 7.178], [6.677, 2.039, 9.702], [2.14, 2.123, 1.094], [3.006, 8.545, 7.452], [5.577, 8.929, 6.173], [8.653, 1.879, 5.508], [0.081, 3.905, 2.066], [9.007, 2.968, 2.895], [5.3, 8.981, 8.736], [5.753, 7.182, 11.188], [1.271, 0.908, 6.96], [8.936, 8.748, 2.791], [4.324, 2.341, 7.867], [5.657, 4.563, 0.914], [6.291, 4.103, 7.125], [6.605, 1.75, 1.215], [2.085, 4.589, 10.929], [6.887, 4.893, 9.96], [9.122, 9.462, 7.998], [7.855, 0.269, 3.331], [5.059, 6.484, 6.91], [3.312, 6.989, 5.334], [3.219, 10.579, 5.501], [1.468, 9.547, 9.517], [9.756, 9.568, 10.749], [8.325, 0.826, 8.044], [1.081, 6.582, 3.263], [4.421, 5.614, 9.05], [5.943, 1.629, 5.382], [1.769, 1.823, 9.508], [8.577, 7.048, 10.868], [9.412, 7.798, 5.363], [6.737, 9.672, 1.116], [4.801, 11.276, 10.458], [2.728, 4.198, 2.787], [5.852, 0.011, 7.604]], "Zr": [[2.151, 2.239, 3.208], [5.984, 1.424, 3.228], [10.551, 7.641, 11.137], [9.98, 9.501, 6.152], [2.01, 9.344, 0.199], [7.04, 8.964, 7.751], [3.473, 6.48, 10.683], [5.414, 7.029, 4.9], [1.337, 5.504, 1.541], [5.497, 9.443, 10.735], [9.779, 1.386, 3.855], [1.11, 11.247, 5.21], [4.509, 3.254, 5.973]]}}, "structure_relaxed_by_dft": {"cubic_cell_side_angstrom": 11.303, "positions_angstrom": {"Nb": [[1.005, 8.102, 8.186], [4.553, 4.888, 2.685], [6.228, 5.481, 8.205], [1.663, 7.688, 4.561], [7.182, 6.065, 0.26], [3.652, 10.457, 3.129], [6.579, 3.075, 11.28], [8.905, 10.964, 9.436], [3.176, 6.207, 7.245], [4.121, 9.884, 7.034], [9.56, 4.511, 2.08], [7.386, 9.744, 2.82], [10.65, 10.877, 0.619], [8.46, 6.972, 3.93], [5.112, 1.133, 8.966], [7.454, 0.776, 6.308], [1.298, 0.165, 8.615], [2.649, 2.816, 10.799]], "O": [[5.185, 6.603, 2.906], [0.114, 9.09, 1.116], [0.553, 9.191, 4.751], [5.598, 3.329, 3.149], [7.369, 6.993, 7.951], [7.257, 10.013, 9.677], [3.1, 2.324, 4.923], [1.128, 7.062, 6.505], [1.908, 0.014, 3.29], [10.895, 7.429, 9.15], [10.6, 5.959, 0.961], [0.424, 1.807, 4.219], [10.354, 11.183, 5.205], [1.458, 7.242, 0.137], [5.519, 10.537, 3.498], [3.345, 11.122, 8.287], [8.218, 4.064, 0.523], [9.277, 0.677, 11.002], [3.612, 8.448, 10.617], [1.079, 11.214, 0.063], [2.967, 4.495, 6.826], [4.498, 2.692, 10.61], [2.18, 6.663, 8.898], [4.658, 4.939, 4.7], [3.638, 9.996, 1.327], [7.891, 10.288, 5.936], [7.224, 6.09, 4.977], [10.345, 0.207, 2.294], [7.908, 6.09, 2.047], [10.799, 0.116, 8.97], [3.378, 6.005, 1.309], [6.793, 8.28, 3.892], [2.917, 8.691, 3.524], [4.032, 1.123, 2.78], [9.718, 5.533, 3.665], [0.478, 9.71, 7.178], [6.677, 1.993, 9.657], [2.176, 2.124, 1.072], [2.982, 8.517, 7.409], [5.577, 8.9, 6.157], [8.634, 1.898, 5.501], [0.056, 3.857, 2.025], [8.915, 2.959, 2.886], [5.272, 8.971, 8.708], [5.704, 7.147, 11.134], [1.272, 0.913, 6.951], [8.938, 8.702, 2.771], [4.32, 2.335, 7.82], [5.612, 4.541, 0.903], [6.292, 4.076, 7.09], [6.593, 1.757, 1.195], [2.094, 4.593, 10.905], [6.855, 4.872, 9.926], [9.097, 9.464, 7.998], [7.845, 0.27, 3.359], [5.057, 6.471, 6.897], [3.293, 6.974, 5.336], [3.233, 10.546, 5.455], [1.486, 9.525, 9.496], [9.72, 9.556, 10.725], [8.308, 0.818, 8.003], [1.052, 6.551, 3.268], [4.403, 5.58, 9.007], [5.924, 1.623, 5.349], [1.783, 1.801, 9.49], [8.531, 7.048, 10.854], [9.386, 7.773, 5.362], [6.721, 9.642, 1.123], [4.75, 11.253, 10.429], [2.703, 4.192, 2.781], [5.851, 0.007, 7.557]], "Zr": [[2.158, 2.224, 3.178], [5.985, 1.427, 3.198], [10.512, 7.635, 11.129], [9.959, 9.487, 6.137], [2.015, 9.322, 0.227], [7.029, 8.94, 7.738], [3.483, 6.452, 10.661], [5.396, 7.023, 4.88], [1.324, 5.488, 1.542], [5.453, 9.419, 10.741], [9.756, 1.402, 3.844], [1.124, 11.244, 5.192], [4.509, 3.232, 5.922]]}}, "run_times": ["melt and quench on the learned potential PET-MAD-S 1.6 (with VASP's single points, to correct its pressure), 6 runs (102 atoms): 8,045 to 9,606 s each on 4 vCPUs (AMD EPYC).", "r²SCAN+rVV10 relaxation in VASP, 6 runs (102 atoms): 293 to 1,374 s each on 16 vCPUs (AMD EPYC, Intel Xeon).", "r²SCAN response to a field in VASP, 4 runs (102 atoms): 1,147 to 5,376 s each on 16 vCPUs (AMD EPYC, Intel Xeon).", "r²SCAN response to a field in VASP (again, by damped steps, as the Born charges had missed their sum rule), 2 runs (102 atoms): 4,149 to 8,123 s each on 16 vCPUs (AMD EPYC, Intel Xeon).", "r²SCAN+rVV10 force constants in VASP, 4 runs (102 atoms): 280 to 1,205 s each on 16 vCPUs (AMD EPYC, Intel Xeon).", "r²SCAN+rVV10 elastic constants in VASP, 6 runs (102 atoms): 803 to 1,798 s each on 16 vCPUs (AMD EPYC, Intel Xeon).", "HSE06 levels in VASP, 4 runs (102 atoms): 254 to 416 s each on 16 vCPUs (AMD EPYC, Intel Xeon).", "r²SCAN optical spectrum in VASP, 4 runs (102 atoms): 563 to 1,286 s each on 16 vCPUs (AMD EPYC, Intel Xeon)."]}